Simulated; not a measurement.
{"formula": "InSn2SbSe5", "space_group": "Cmc2_1", "property": "relaxed structure and formation energy", "method": {"name": "r²SCAN+rVV10", "program": "dft", "known_error": "On layered crystals in our tests, it missed measured formation enthalpies by 0.08 eV per atom and volumes by 1.9% on average. Its competing phases and elements may have used any of our builds. Put on one zero, their energies agreed within 0.13 meV per atom in nine of ten, but about one magnetic run in fifty ended in another state."}, "notes": ["The values with spin–orbit coupling rest on a further run, with no atom moved. All the others leave it out.", "The hull is built from a list of measured and predicted phases of these elements, in the same method. Most of those were relaxed by a learned potential and then loosely by DFT, which in a few left the potential's cell as it was.", "A label such as Sn1 counts that element's sites, in the structure's order.", "Our list of phases has no other structure of this formula, so none was compared.", "Without spin–orbit coupling, a narrow gap in r²SCAN+rVV10 of a compound of Sb, Te, Hg or Tl can be too wide as well as too narrow."], "structure": {"cell": {"a": 4.057, "b": 18.187, "c": 13.382}, "sites": [["In", "4a", 0, 0.0471, 0], ["Sn", "4a", 0, 0.3632, 0.2362], ["Sn", "4a", 0, 0.3738, 0.8816], ["Sb", "4a", 0, 0.298, 0.5951], ["Se", "4a", 0, 0.0228, 0.3354], ["Se", "4a", 0, 0.1484, 0.5915], ["Se", "4a", 0, 0.1882, 0.948], ["Se", "4a", 0, 0.2075, 0.2506], ["Se", "4a", 0, 0.4678, 0.6184]], "relaxed_in": "r²SCAN+rVV10", "before_relaxation": {"source": "a calculated one from the Alexandria database", "space_group": "Cmc2_1", "cell": {"a": 4.093, "b": 18.519, "c": 13.732}, "sites": [["In", "4a", 0, 0.044, 0], ["Sn", "4a", 0, 0.3601, 0.2292], ["Sn", "4a", 0, 0.3687, 0.8834], ["Sb", "4a", 0, 0.3023, 0.595], ["Se", "4a", 0, 0.0277, 0.3394], ["Se", "4a", 0, 0.1524, 0.5873], ["Se", "4a", 0, 0.185, 0.9508], ["Se", "4a", 0, 0.2068, 0.2484], ["Se", "4a", 0, 0.4679, 0.6187]]}}, "values": {"formation_energy_eV_per_atom": -0.446, "energy_above_hull_meV_per_atom": 39, "cohesive_energy_eV_per_atom": 3.32, "band_gap_eV": 0.94, "gap_is_direct": false, "least_direct_gap_eV": 1.13, "density_g_per_cm3": 5.85, "volume_Å3_per_atom": 27.43, "magnetic_order": "none", "formation_energy_with_spin_orbit_eV_per_atom": -0.439, "band_gap_with_spin_orbit_eV": 0.86, "least_direct_gap_with_spin_orbit_eV": 1.05, "dimensions_of_bonding": 2, "is_polar": true, "nearest_neighbours_Å": {"In–Se": 2.54, "Sb–Se": 2.72, "Sn–Se": 2.81}, "neighbours": {"In": "4 Se (1 at 2.54, 2 at 2.59 and 1 at 2.66 Å) [InSe₄ tetrahedron, angles 103 to 119°]", "Sn1": "4 Se (2 at 2.81, 1 at 2.84 and 1 at 3.46 Å) [SnSe₃ trigonal pyramid; 2 more Se at 3.61 Å]", "Sn2": "7 Se (2 at 2.83, 2 at 3.06 and 3 at 3.49 Å) [1 more Se at 3.91 Å]", "Sb": "6 Se at 2.72 to 3.10 Å [SbSe₆ octahedron, uneven bonds, angles 88 to 94°]", "Se1": "1 In at 2.54 Å and 2 Sn at 2.83 Å", "Se2": "1 Sb at 2.72 Å and 4 Sn (2 at 2.81 and 2 at 3.49 Å)", "Se3": "1 In at 2.66 Å, 2 Sb at 2.84 Å and 1 Sn at 3.49 Å", "Se4": "3 Sn (1 at 2.84 and 2 at 3.06 Å) and 2 Sb at 2.91 Å", "Se5": "2 In at 2.59 Å (103° apart), 1 Sb at 3.10 Å and 1 Sn at 3.46 Å"}, "shortest_distances_of_other_pairs_Å": {"In–Sb": 3.7}, "lowest_mixture_of_other_formulas": [{"formula": "InSbSe3", "space_group": "Pnma", "share_of_atoms": 0.556, "formation_energy_eV_per_atom": -0.492, "structure_is_from": "the Materials Project"}, {"formula": "SnSe", "space_group": "Pnma", "share_of_atoms": 0.444, "formation_energy_eV_per_atom": -0.478, "structure_is_from": "the Materials Project"}], "energy_above_that_mixture_meV_per_atom": 39}, "notes_on_the_results": {"notes": ["DFT reaches this structure both by itself and after a learned potential has taken the relaxation's first steps. No distortion of lower symmetry was looked for, except any that an order of spins or orbitals brings, so the crystal may be unstable against one.", "Through its 4 Se, In shares edges with 2 Sb, and corners with 2 In (In–Se–In 103°) and 5 Sn. Through its 4 Se, Sn1 shares edges with 1 Sn and 2 Sb, and corners with 2 In, 6 Sn (Sn–Se–Sn 92 to 165°) and 1 Sb. Through its 7 Se, Sn2 shares faces with 2 Sn, edges with 1 Sn and 3 Sb, and corners with 3 In, 4 Sn and 2 Sb. Through its 6 Se, Sb shares edges with 2 In, 5 Sn and 2 Sb, and corners with 3 Sn.", "The strongest bonds, judged by their lengths, form layers, and the shortest contact between those is Sn–Se at 3.46 Å.", "The formation energy is relative to fcc In, grey Sn, rhombohedral Sb and trigonal Se.", "No moments survive from a start with parallel spins.", "The band gap is indirect, from a point near k = (0.08, 0.92, 0.06) to Γ. The least direct gap lies at a point near k = (0, 0.5, 0.25). Here k is in the reciprocal axes of the conventional cell."]}, "run_times": {"relaxation_and_ground_state": ["The learned potential PET-MAD, first guess at the structure, which DFT may not use (18 atoms): 11 s on 4 vCPUs (AMD EPYC).", "r²SCAN+rVV10 single point, 3 runs (18 atoms): from 19 s (24 k-points) to 32 s (20 k-points, spin-polarised) on 4 vCPUs (AMD EPYC), summing to 80 s.", "r²SCAN+rVV10 relaxation, 4 runs (18 atoms): from 21 s (20 k-points, 6 steps) to 30 s (20 k-points, 11 steps) on 16 vCPUs (AMD EPYC), summing to 1.7 min.", "r²SCAN+rVV10 single point with band energies, 2 runs (18 atoms, 80 k-points): 33 s (bands at 57 k-points) and 38 s (bands at 70 k-points) on 16 vCPUs (AMD EPYC).", "r²SCAN+rVV10+SOC single point with band energies (18 atoms, 24 k-points, bands at 12 k-points): 44 s on 16 vCPUs (AMD EPYC).", "Together these used 64 vCPU-minutes."]}}